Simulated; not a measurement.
{"formula": "PdV4S8", "space_group": "P6_3/mmc", "property": "electric field gradients and quadrupole couplings", "method": {"name": "r²SCAN", "program": "dft", "known_error": "In our tests on 74 crystals, none a known magnet or with a U, 83 quadrupole couplings lay typically 10% from the measured ones, but small ones can be far off, and in four salts with nearly degenerate d orbitals Fe's Mössbauer splittings were mostly 1.6 to 3 times too large."}, "notes": ["The gradients are for atoms at rest. Vzz is the tensor's principal value of largest size. A coupling is the size of eQVzz/h, for the isotope's tabulated quadrupole moment Q (Stone, IAEA, INDC(NDS)-0833, 2021). A site's number counts its element's sites in the structure's order.", "The gradients are those of the magnetic state, whose order, uneven filling of the orbitals or slight distortion can give a site a gradient or an asymmetry that the structure's symmetry forbids. Where it makes a site's atoms differ, the largest is given. An NQR line leaves out the hyperfine field of that order, which would split it.", "The remaining notes are on the crystal's structure and ground state.", "Without a U, r²SCAN can turn an insulating sulfide or selenide with moments into a metal, as r²SCAN did GaV₄S₈ in our tests, though most such metals had no gap in HSE06 either.", "r²SCAN can give a metal moments that are too large, or that the real one lacks, and can choose the wrong order."], "caution": "Some of these results are doubtful; see the notes after them.", "structure": {"cell": {"a": 6.419, "c": 12.128}, "sites": [["Pd", "2a", 0, 0, 0], ["V", "2b", 0, 0, 0.25], ["V", "6h", 0.4904, 0.9808, 0.25], ["S", "4f", "1/3", "2/3", 0.124], ["S", "12k", 0.1682, 0.3364, 0.6326]], "relaxed_in": "r²SCAN", "starting_structure": "a guess, made by putting other elements into a known structure and scaling its cell"}, "values": {"sites": {"Pd": {"Vzz_1e21_V_per_m2": null}, "V1": {"Vzz_1e21_V_per_m2": -2.75, "asymmetry": 0.0, "Vzz_axis": "along c", "isotope": "51V", "quadrupole_coupling_size_MHz": 3.46, "highest_NQR_line_MHz": 0.742}, "V2": {"Vzz_1e21_V_per_m2": -3.21, "asymmetry": 0.35, "Vzz_axis": "along c", "isotope": "51V", "quadrupole_coupling_size_MHz": 4.04, "highest_NQR_line_MHz": 0.854}, "S1": {"Vzz_1e21_V_per_m2": -3.49, "asymmetry": 0.0, "isotope": "33S", "quadrupole_coupling_size_MHz": 5.86, "highest_NQR_line_MHz": 2.93}, "S2": {"Vzz_1e21_V_per_m2": 5.84, "asymmetry": 0.65, "isotope": "33S", "quadrupole_coupling_size_MHz": 9.81, "highest_NQR_line_MHz": 5.23}}}, "ground_state": {"method": "r²SCAN", "program": "dft", "energy_above_hull_meV_per_atom": 63, "magnetic_order": "antiferromagnetic"}, "notes_on_the_results": {"notes": ["In 10²¹ V/m², Vzz comes out as −0.21 (asymmetry 0.00) at Pd. That isn't given as a value, since it's what is left of large parts that cancel, on which our codes have disagreed.", "By Löwdin's projections, V1's d orbitals hold 3.89 electrons, and dxy + dx²−y² − (dxz + dyz)/2 − dz² is −0.02, with z along the axis of Vzz; V2's d orbitals hold 3.89 electrons, and dxy + dx²−y² − (dxz + dyz)/2 − dz² is −0.03, with z along the axis of Vzz. These counts move charge from anions to cations, so they compare only between sites with like neighbours, and to about 0.03 electron. A positive imbalance makes Vzz more positive, but uneven p orbitals, which aren't counted, often outweigh it.", "At S1 and S2, a coarser mesh of k-points may change the gradient by up to a quarter, or by 0.04 × 10²¹ V/m² where it is small.", "The remaining notes are on the crystal's structure and ground state.", "Another structure of this formula, one built by analogy in space group P-1, lies 32 meV per atom below the crystal."]}, "run_times": {"this_property": ["r²SCAN single point with electric field gradients, 2 runs (26 atoms, spin-polarised): 1.8 min (196 k-points) and 3.6 min (320 k-points) on 16 vCPUs (Intel Xeon).", "r²SCAN single point (26 atoms, 256 k-points, spin-polarised): 2.8 min on 16 vCPUs (Intel Xeon).", "Together these used 2.2 vCPU-hours."]}}